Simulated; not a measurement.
{"formula": "EuCu", "space_group": "Pm-3m", "property": "Mössbauer parameters", "of": {"nucleus": "151Eu"}, "method": {"name": "r²SCAN", "program": "dft", "known_error": "In our tests its isomer shifts missed 26 measured ones by 1.3 mm/s on average, of a range of 14."}, "notes": ["The parameters are for atoms at rest. Velocities are for the γ ray of 21.54 keV.", "The isomer shift is against EuF₃, from the density at the nucleus by a straight line that is fitted to the measured shifts of 26 sites. It spreads the shifts of Eu(II) about half as widely again as they are measured. For Eu(III) it has held only in oxides and a fluoride. Beside Cl and Br, r²SCAN left that ion partly divalent, and its shift 4 mm/s too low.", "In a metal, Eu that is really trivalent or of intermediate valence can come out too nearly divalent, with a shift that is several mm/s too low.", "The remaining notes are on the crystal's structure and ground state.", "A real form can lie above another if it is made at high pressure or temperature. DFT can also misrank two forms, as r²SCAN puts rutile above anatase, and hcp Co above bcc.", "r²SCAN puts Eu's filled 4f levels too high, which narrows the gap of a compound of divalent Eu or closes it, and its volume can be 5% too small.", "r²SCAN can choose the wrong magnetic order in a metal."], "caution": "The crystal's structure or ground state is in some doubt; see the notes after the results.", "structure": {"cell": {"a": 3.604}, "sites": [["Eu", "1a", 0, 0, 0], ["Cu", "1b", 0.5, 0.5, 0.5]], "relaxed_in": "r²SCAN", "starting_structure": "a calculated one from the Materials Project"}, "values": {"sites": {"Eu": {"isomer_shift_mm_per_s": -5.4, "quadrupole_coupling_mm_per_s": 0}}}, "ground_state": {"method": "r²SCAN", "program": "dft", "energy_above_hull_meV_per_atom": 77, "magnetic_order": "ferromagnetic"}, "notes_on_the_results": {"notes": ["No hyperfine field is given, since in our tests at Eu and Gd its contact part was 3 to 8 times the whole measured field.", "The remaining notes are on the crystal's structure and ground state.", "The crystal lies 77 meV per atom above another structure of this formula, one from the Materials Project in space group Pnma."]}, "run_times": {"this_property": ["r²SCAN single point with electric field gradients, 2 runs (2 atoms, spin-polarised): 30 s (8,788 k-points) and 66 s (21,296 k-points) on 4 vCPUs (AMD EPYC)."]}}